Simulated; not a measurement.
{"formula": "Sr2Ag3RuO6", "space_group": "C2/m", "property": "refractive index and optical absorption", "method": {"name": "r²SCAN by independent particles, moved to HSE06's gap, without excitons, local fields, phonons or spin–orbit coupling", "program": "dft", "known_error": "We have no test on magnets, and in our tests on 54 other crystals with direct gaps over 1.2 eV, it missed the refractive index measured below the gap by 3% on average."}, "notes": ["The onsets share the error of HSE06's gap. In our one test on a magnet of a 4d or 5d metal HSE06's gap was about 2 eV wider than the measured one, and in 44 magnetic insulators of 3d metals it missed by 0.7 eV on average.", "The remaining notes are on the crystal's structure and ground state.", "r²SCAN can choose the wrong magnetic order, or give one to a crystal that really has none."], "caution": "Some of these results are doubtful; see the notes after them.", "structure": {"cell": {"a": 6.035, "b": 10.613, "c": 6.568, "beta": 108.94}, "sites": [["Ag", "2a", 0, 0, 0], ["Ag", "4g", 0, 0.3655, 0], ["Sr", "4h", 0, 0.1672, 0.5], ["Ru", "2d", 0, 0.5, 0.5], ["O", "4i", 0.1653, 0, 0.3272], ["O", "8j", 0.0733, 0.3646, 0.3275]], "relaxed_in": "r²SCAN", "starting_structure": "a calculated one from the Alexandria database"}, "values": {"refractive_index_at_long_wavelengths": 2.34, "electronic_permittivity": 5.5, "refractive_index_at_589_nm": 2.63, "refractive_index_at_589_nm_by_polarisation": {"along b": 2.51, "at 5° from a": 2.56, "nearly perpendicular to the ab plane": 2.8}, "birefringence_at_long_wavelengths": 0.163, "birefringence_at_589_nm": 0.297, "abbe_number": null, "onset_of_direct_absorption_at_1_per_μm_eV": 2.36, "onset_above_band_gap_eV": 0.41, "onset_of_direct_absorption_at_10_per_μm_eV": 2.69, "direct_absorption_at_589_nm_per_μm": 0.69, "efficiency_of_an_ideal_solar_cell_0.5_μm_thick_by_direct_absorption_percent": 16.2}, "ground_state": {"method": "r²SCAN", "program": "dft", "energy_above_hull_meV_per_atom": 38, "magnetic_order": "antiferromagnetic"}, "notes_on_the_results": {"notes": ["Every transition is moved up by 1.11 eV, which makes the least direct gap 1.96 eV, as in HSE06. That is also its band gap.", "The transition across r²SCAN's least direct gap is forbidden or nearly so: its Kane energy 2|p|²/m is under 0.01 eV. The first transition at that point whose mean Kane energy is 1 eV or more lies 2.47 eV higher.", "Direct absorption that is under 1 per μm, but can still matter in a thick piece, begins at the least direct gap of 1.96 eV.", "Some polarisation reaches 1 per μm at 2.05 eV, and at 2.42 eV all of them do, a spread of 0.37 eV. The first polarisation lies along b and the last at 4° from a, 90° apart. In between, the strongest absorption falls back to 1.1 per μm, at 2.28 eV.", "Up to 9 eV, the mean ε₂, smoothed, has peaks of 4.2 at 2.8 eV, 3.9 at 3.7 eV and 7.7 at 5.5 eV.", "Light of 589 nm lies above the direct gap, so the index there is the real part of a complex one, which we haven't tested and which can change fast with the wavelength. The mean index rises by 0.3364 from 656 to 486 nm, for an Abbe number of 4.8, which doesn't count, since the crystal absorbs at or near those wavelengths.", "Sunlight (AM1.5G) offers 15.6 mA/cm² above the band gap of 1.96 eV, of which a film 500 nm thick on a mirror, with no reflection at its front, absorbs 10.7. With only the radiative loss of a perfect absorber with that gap, a film's efficiency would be 16.2%. That is as uncertain as the absorption near the edge.", "The shift exceeds the gap that it corrects, so the strength of the absorption near the edge is uncertain. Where that absorption is strong, the index is uncertain too, even at long wavelengths. In a magnet one shift for all transitions is crude, and those within an ion's own shell, which colour many such crystals, are missing.", "The remaining notes are on the crystal's structure and ground state.", "Without a U, the gap in r²SCAN of a compound with moments on an open d shell can be several times too narrow.", "The ground state leaves out spin–orbit coupling, which is strong on Ru, and can change or remove the moments, and with them the order and any gap."]}, "run_times": {"this_property": ["HSE06 single point with band energies (24 atoms, 24 k-points, bands at 4 k-points, spin-polarised): 86 s on 16 vCPUs (AMD EPYC).", "r²SCAN single point with independent-particle optics, 2 runs (24 atoms, 96 k-points, spin-polarised): 60 s (1 k-point for the optics, 63 empty bands) and 17 min (111 empty bands) on 16 vCPUs (AMD EPYC).", "Together these used 5.1 vCPU-hours."]}}